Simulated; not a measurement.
{"formula": "Rb3K2IO6", "space_group": "C2/m", "property": "effective masses", "method": {"name": "r²SCAN without spin–orbit coupling or phonons, as the bare bands' conductivity masses, averaged over each edge's carriers at 300 K", "program": "The DFT code and BoltzTraP2 26.3.1", "known_error": "We have no test on bands as narrow as its holes', whose masses depend strongly on the functional, and whose real carriers often hop as small polarons, while in our tests the electrons' masses of 12 semiconductors were 8% off HSE06's."}, "notes": ["A carrier's mass is the harmonic mean over directions.", "The distance to the next band is the least at one k-point, among the states within 0.1 eV of the edge.", "Coordinates of k are in the reciprocal axes of the conventional cell.", "The remaining notes are on the crystal's structure and ground state.", "The gap in r²SCAN is typically 20 to 30% too narrow, by our tests."], "caution": "Some of these results are doubtful; see the notes after them.", "structure": {"cell": {"a": 6.507, "b": 11.102, "c": 6.475, "beta": 109.46}, "sites": [["Rb", "2a", 0, 0, 0], ["Rb", "4g", 0, 0.3252, 0], ["K", "4h", 0, 0.1653, 0.5], ["I", "2d", 0, 0.5, 0.5], ["O", "4i", 0.3229, 0, 0.6842], ["O", "8j", 0.1814, 0.378, 0.6794]], "relaxed_in": "r²SCAN", "starting_structure": "a calculated one from the Alexandria database"}, "values": {"electron_mass_mₑ": 0.49, "electron_masses_by_direction_mₑ": {"at 7° from the normal to the ab plane": 0.46, "at 7° from a": 0.49, "along b": 0.53}, "electron_density_of_states_mass_mₑ": 0.48, "effective_density_of_conduction_states_at_300_K_per_cm3": 8.4e+18, "conduction_bottom_at": "Γ", "distance_to_the_next_conduction_band_eV": 3.07, "hole_mass_mₑ": 9.9, "hole_masses_by_direction_mₑ": {"at 4° from [101]": 5.3, "at 4° from [10−1]": 11, "along b": 37}, "hole_density_of_states_mass_mₑ": 23, "effective_density_of_valence_states_at_300_K_per_cm3": 2.8e+21, "valence_top_at": "zone-boundary point k = (0, 1, 0.5)", "distance_to_the_next_valence_band_eV": 0.0}, "ground_state": {"method": "r²SCAN", "program": "dft", "energy_above_hull_meV_per_atom": 1, "magnetic_order": "none"}, "notes_on_the_results": {"notes": ["HSE06 puts the valence top at zone-boundary point k = (0.5, 0.5, 0), so the holes' masses may differ from these."]}, "run_times": {"this_property": ["r²SCAN single point with band energies, 2 runs (12 atoms, 36 k-points): 11 s (bands at 1 k-point) and 23 s (bands at 77 k-points) on 4 vCPUs (Intel Xeon).", "r²SCAN single point with band energies, 4 runs (12 atoms, 36 k-points): from 8 s (bands at 257 k-points) to 14 s (bands at 297 k-points) on 16 vCPUs, summing to 43 s.", "BoltzTraP2, band interpolation and Boltzmann transport (12 atoms, 4 bands, 591 irreducible k-points): 7 s on 4 vCPUs (AMD EPYC).", "Together these used 14 vCPU-minutes."]}}